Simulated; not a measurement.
{"formula": "Na6TlBr8", "space_group": "Fm-3m", "property": "Bader charges", "method": {"name": "r²SCAN+rVV10, with Bader's analysis of the density", "program": "our DFT code", "known_error": "In our tests on over 100 crystals, our DFT code's and VASP's mean charges of an element differed by 0.01 e in the median, and by about 0.3 e at most, in perchlorates, where our DFT code's match a calculation with all the electrons."}, "notes": ["Sites are numbered by element in the order of the structure's list, and are given only where an element's atoms differ by 0.05 e or more.", "A Bader charge is not an oxidation state: in a salt it's usually smaller, and in an alloy it also counts how the atoms share the space.", "Our own script averages the atoms' charges, and gives any maximum of the density on a bond between two like atoms of a non-metal or metalloid to those atoms.", "Electrons between the atoms, as in an electride, count as an atom's unless the density has a maximum there.", "The values leave out spin–orbit coupling.", "The remaining notes are on the crystal's structure and ground state.", "Without a U, r²SCAN+rVV10 can turn an insulating oxide or halide with moments into a metal.", "r²SCAN+rVV10 can give a metal moments that are too large, or that the real one lacks, and can choose the wrong order."], "caution": "The crystal's structure or ground state is in some doubt; see the notes after the results.", "values": {"mean_charges_e": {"Na": 0.87, "Tl": 0.84, "Br": -0.76}, "charges_of_unlike_sites_e": {"Br1": -0.87, "Br2": -0.72}, "mean_basin_volumes_Å3": {"Na": 9.5, "Tl": 24.3, "Br": 41.1}}, "structure": {"cell": {"a": 11.81}, "sites": [["Na", "24d", 0, 0.25, 0.25], ["Tl", "4a", 0, 0, 0], ["Br", "8c", 0.25, 0.25, 0.25], ["Br", "24e", 0.2522, 0, 0]], "relaxed_in": "r²SCAN+rVV10", "starting_structure": "a calculated one from the Alexandria database"}, "ground_state": {"method": "r²SCAN+rVV10", "program": "our DFT code", "energy_above_hull_meV_per_atom": 32, "magnetic_order": "antiferromagnetic"}, "notes_on_the_results": {"notes": ["The remaining notes are on the crystal's structure and ground state.", "By the formula's charges, its Tl has a partly filled s shell, so in the real crystal those ions may split into two valences, and have no moments. In our tests the lowest forms of BaBiO₃, SrBiO₃ and BiO₂ had two Bi sites and no moments."]}, "run_times": {"this_property": ["Our DFT code, r²SCAN+rVV10 single point with Bader charges (30 atoms, 108 k-points, spin-polarised): 51 s on 16 vCPUs (Intel Xeon)."]}}